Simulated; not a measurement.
{"formula": "Co2B", "space_group": "I4/mcm", "property": "surface energy and work function", "of": {"face": "(1 1 0)", "terminations": ["Co, with 2 B at 0.57 Å beneath it as cut", "2 Co, with Co at 1.18 Å beneath it as cut"]}, "method": {"name": "r²SCAN on a slab", "program": "dft", "known_error": "In our r²SCAN tests on four faces of Fe and Ni, work functions were 0.25 to 1.0 eV too low, and Fe's mean surface energy matched measurement; other magnets' are untested."}, "notes": ["The slab was started in the crystal's magnetic order, and no other was tried at the face.", "The surface stress is rough: in our test on one face of a metal, it went from 0.8 to 1.9 N/m with the mesh and the thickness.", "The moments are sizes, for each element's outermost atoms, however deep those lie. Each is within a sphere whose radius is about 0.4 of its atom's shortest bond, so a change in that bond at the face changes the value by that alone.", "The cut breaks 60.7 Co–Co (2.35 to 2.70 Å) and 27.0 Co–B (2.12 Å) bonds per nm², for the two new faces together.", "The slab's two sides differ, so its energy and stress are their means, and any pair of numbers is in the order of the terminations.", "The slab is bare and stoichiometric. A learned potential (PET-OMat) chose its cut and starting positions, from which r²SCAN relaxed it, with its middle held. A reconstruction may have been missed, and no other thickness was tried.", "The remaining notes are on the crystal's structure and ground state.", "r²SCAN puts the magnetic metals Cr, Fe and Co too low in energy beside many of their compounds, so one that has been made can seem unstable, most of all where that element is among its competing phases.", "r²SCAN can give a metal moments that are too large, or that the real one lacks, and can choose the wrong order."], "values": {"mean_surface_energy_J_per_m2": 2.96, "work_function_eV": [4.39, 4.72], "mean_tensile_surface_stress_averaged_over_directions_N_per_m": 2.5, "outer_atoms_move_out_from_slab_middle_A": [{"Co": -0.1}, {"Co": -0.11}], "moment_within_spheres_of_topmost_atoms_μB": [{"Co": 1.47}, {"Co": 1.71}], "their_moment_within_spheres_in_the_crystal_μB": [{"Co": 1.43}, {"Co": 1.43}]}, "structure": {"cell": {"a": 4.925, "c": 4.256}, "sites": [["Co", "8h", 0.1688, 0.6688, 0], ["B", "4a", 0, 0, 0.25]], "relaxed_in": "r²SCAN", "starting_structure": "a measured one from the Crystallography Open Database", "slab": {"atoms": 18, "thickness_A": 10.4, "surface_cell": {"a": 4.08, "b": 4.08, "gamma": 117.2}}}, "ground_state": {"method": "r²SCAN", "program": "dft", "energy_above_hull_meV_per_atom": 9, "magnetic_order": "ferromagnetic"}, "run_times": {"this_property": ["The learned potential PET-OMat, first guess at the structure, which DFT may not use (6 atoms): 9 s on 4 vCPUs (AMD EPYC).", "The learned potential PET-OMat, screening and relaxations of candidate slabs, 3 runs (at most 96 atoms): from 23 s (1 face) to 2.5 min (13 faces) on 16 vCPUs, summing to 3.4 min.", "r²SCAN relaxation in a fixed cell, 3 runs (spin-polarised, cell with vacuum): from 1.7 min (18 atoms, 81 k-points, 4 steps) to 7.3 min (36 atoms, 54 k-points, 7 steps) on 16 vCPUs (AMD EPYC), summing to 16 min.", "r²SCAN single point, 6 runs (spin-polarised): from 76 s (6 atoms, 4,116 k-points) to 9.4 min (36 atoms, 126 k-points, cell with vacuum) on 16 vCPUs, summing to 21 min.", "Together these used 11 vCPU-hours.", "These runs were for 3 cuts of its faces together."]}}